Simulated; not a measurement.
{"material": "ZrGa₂ on O-terminated diamond(111)", "family": "contacts to diamond", "design": {"semiconductor": "diamond", "face": "(111)", "contact": "ZrGa2", "termination": "O"}, "name": "ZrGa₂ on O-terminated diamond(111)", "semiconductor": "diamond", "semiconductor_face": "(111)", "contact": "ZrGa2", "contact_structure": "relaxed from COD 1522709", "contact_space_group": "Cmmm", "spin": "none, so any magnetic order is left out", "terminating_element": "O", "segregated_element": null, "method": "Periodic cells of alternating semiconductor and contact, each with two interfaces and its own orientation of the contact, which takes the strain. The learned potential PET-MAD chose each cell's endings and arrangement. Our DFT code then relaxed all but the semiconductor's middle in r²SCAN (PAW, 480 eV). A barrier joins r²SCAN's Fermi level to the bulk's HSE06 band edges through the electrostatic potential in that middle, with spin–orbit coupling in the valence edge. It and the interface energy are means of the cell's two interfaces. The interface energy is against the bulk semiconductor and the strained contact, whose strain energy is the learned potential's, at the chemical potentials given, which are in the middle of any range that is left free, and against the pure element for any added atoms. That with no reservoir has each cell at the potentials that favour it least, of those that the two crystals allow. A relaxation has settled once its forces are under 0.12 eV/Å and the next step promises under 0.03 eV, or once they are under 0.35 eV/Å and two steps have gained under 0.03 eV.", "check_against_measurements": {"summary": "This method failed its comparison with measurements on such contacts. Against published hole barriers of 38 contacts on bare or terminated diamond, it was 0.62 eV off (root mean square), and 0.31 eV too high on average. The difference between two contacts or terminations was 0.66 eV off, which ties with the 0.67 eV of predicting none. Compounds and interface energies are unchecked. That comparison came before terminated faces were made to keep their order, and a rerun of most of those cases was no better. The calculated gap is 5.30 eV, against a measured 5.47 (as quoted by Baumann and Nemanich, Journal of Applied Physics 83, 2072, 1998). So these values are this method's, and aren't known to be a real contact's.", "properties": {}}, "notes": ["with one cell, the barrier is that of the arrangement found, and another search could give a different one", "the interface energy includes the added atoms' binding, against their own gas or crystal, so it can be negative", "every interface is clean and at 0 K; the search lets the outer 3 to 4 Å of each crystal mix, which for a reactive metal can take up most or all of the contact, as that may be only 11 Å thick", "the search is short and can miss the lowest arrangement, and the barriers have no image lowering or band bending", "the k-mesh is shifted to leave out the zone's centre, so states at a band's very edge aren't sampled; a negative barrier means that the Fermi level lies in the band, and its size is rough", "VASP supplied the band edges' small steps from the k-mesh to the true extrema, and the spin–orbit shift", "each face has one terminating atom for each of its outer atoms, and the search favoured arrangements that keep that layer on it under the contact"], "electron_barrier_eV": 4.39, "hole_barrier_eV": 0.91, "hse06_band_gap_eV": 5.3, "interface_energy_J_per_m2": -4.78, "interface_energy_with_no_reservoir_J_per_m2": -4.33, "values_are": "means over the cells", "cells_without_a_result": 0, "barrier_standard_error_eV": 0.52, "barrier_standard_error_is": "from the 0.52 eV by which such a contact's cells usually scatter", "chemical_potentials_against_the_elements_eV": {"C": 0.0, "Zr": -0.93, "Ga": -0.46}, "cells": [{"contact_face": "(010)", "contact_strains_percent": [5.7, -5.2], "area_angstrom2": 32.9, "formula": "C132Ga20O12Zr12", "electron_barrier_eV": 4.39, "hole_barrier_eV": 0.91, "interface_energy_J_per_m2": -4.78, "k_mesh": [6, 4, 1], "largest_force_eV_per_angstrom": 0.211, "relaxation_settled": true, "thickest_mixed_layer_angstrom": 0.0, "contact_atoms": 32, "contact_atoms_over_3.6_angstrom_from_the_semiconductors": 28, "structure_from_the_learned_potential": {"lattice_angstrom": [[0.0, 4.361, 0.0], [-7.553, 0.0, 0.0], [3.148, 1.567, 43.304]], "species": ["Ga", "Ga", "Zr", "Zr", "Ga", "Ga", "Zr", "Zr", "O", "O", "O", "O", "O", "O", "C", "C", "C", "C", "C", "C", "C", "C", "C", "C", "C", "C", "C", "C", "C", "C", "C", "C", "C", "C", "C", "C", "C", "C", "C", "C", "C", "C", "C", "C", "C", "C", "C", "C", "C", "C", "C", "C", "C", "C", "C", "C", "C", "C", "C", "C", "C", "C", "C", "C", "C", "C", "C", "C", "C", "C", "C", "C", "C", "C", "C", "C", "C", "C", "C", "C", "C", "C", "C", "C", "C", "C", "C", "C", "C", "C", "C", "C", "C", "C", "C", "C", "C", "C", "C", "C", "C", "C", "C", "C", "C", "C", "C", "C", "C", "C", "C", "C", "C", "C", "C", "C", "C", "C", "C", "C", "C", "C", "C", "C", "C", "C", "C", "C", "C", "C", "C", "C", "C", "C", "C", "C", "C", "C", "C", "C", "C", "C", "C", "C", "C", "C", "O", "O", "O", "O", "O", "O", "Zr", "Zr", "Ga", "Ga", "Ga", "Zr", "Zr", "Ga", "Ga", "Ga", "Ga", "Ga", "Zr", "Zr", "Ga", "Ga", "Ga", "Ga", "Zr", "Zr", "Ga", "Ga", "Ga", "Ga"], "cartesian_positions_angstrom": [[-5.03, 1.049, -16.335], [-1.252, 1.058, -16.262], [-3.14, 3.23, -16.373], [-6.918, 3.228, -16.371], [-6.878, 1.043, -14.555], [-3.18, 1.046, -14.557], [-5.034, 2.99, -13.184], [-1.26, 3.545, -13.172], [-3.77, 2.194, -11.928], [-6.293, 2.194, -11.928], [-7.551, -0.01, -11.919], [-2.517, 4.351, -11.921], [-5.032, 0.048, -11.908], [-1.258, 2.131, -11.899], [-3.771, 2.183, -10.54], [-6.292, 2.18, -10.54], [-2.516, -0.0, -10.538], [-7.551, -0.001, -10.534], [-5.032, 0.01, -10.526], [-1.259, 2.166, -10.518], [-3.773, 0.729, -10.02], [-7.55, 2.902, -10.018], [-6.292, 0.726, -10.018], [-5.032, 2.908, -10.012], [-2.517, 2.906, -10.012], [-1.258, 0.721, -10.006], [-1.258, 0.719, -8.472], [0.001, 2.901, -8.48], [-3.772, 0.725, -8.481], [-5.034, 2.908, -8.474], [-6.296, 0.729, -8.478], [-2.517, 2.906, -8.475], [-2.516, 1.451, -7.96], [-7.554, 1.45, -7.956], [-6.296, 3.634, -7.964], [-1.255, 3.628, -7.958], [-5.031, 1.451, -7.963], [-3.774, 3.634, -7.957], [-2.514, 1.451, -6.421], [-7.555, 1.453, -6.418], [-6.293, 3.633, -6.423], [-1.257, 3.633, -6.419], [-5.033, 1.451, -6.423], [-3.776, 3.633, -6.418], [-3.774, 2.178, -5.91], [-7.551, -0.001, -5.906], [-1.259, 2.181, -5.903], [-2.516, -0.003, -5.906], [-6.292, 2.177, -5.908], [-5.035, 4.358, -5.906], [-3.777, 2.182, -4.371], [-7.551, 4.359, -4.366], [-1.256, 2.177, -4.364], [-5.033, -0.004, -4.367], [-2.52, 4.36, -4.366], [-6.295, 2.176, -4.367], [-3.778, 0.728, -3.853], [-5.037, 2.904, -3.852], [-1.258, 0.722, -3.853], [-2.516, 2.905, -3.853], [-6.291, 0.722, -3.853], [-7.551, 2.907, -3.851], [-3.777, 0.727, -2.313], [-5.036, 2.907, -2.313], [-1.259, 0.727, -2.313], [-2.518, 2.907, -2.313], [-6.294, 0.727, -2.313], [-7.553, 2.907, -2.313], [-2.518, 1.454, -1.799], [-3.777, 3.634, -1.799], [0.0, 1.454, -1.799], [-1.259, 3.634, -1.799], [-5.036, 1.454, -1.799], [-6.294, 3.634, -1.799], [-2.518, 1.454, -0.257], [-3.777, 3.634, -0.257], [0.0, 1.454, -0.257], [-1.259, 3.634, -0.257], [-5.036, 1.454, -0.257], [-6.294, 3.634, -0.257], [-1.259, 2.18, 0.257], [-2.518, 4.361, 0.257], [-6.294, 2.18, 0.257], [0.0, 4.361, 0.257], [-3.777, 2.18, 0.257], [-5.036, 4.361, 0.257], [-1.259, 2.18, 1.799], [-2.518, 4.361, 1.799], [-6.294, 2.18, 1.799], [0.0, 4.361, 1.799], [-3.777, 2.18, 1.799], [-5.036, 4.361, 1.799], [0.0, 2.907, 2.313], [-1.259, 0.727, 2.313], [-5.036, 2.907, 2.313], [-6.294, 0.727, 2.313], [-2.518, 2.907, 2.313], [-3.777, 0.727, 2.313], [-0.0, 2.909, 3.852], [-1.257, 0.727, 3.851], [-5.036, 2.906, 3.854], [-6.295, 0.727, 3.853], [-2.519, 2.906, 3.855], [-3.776, 0.729, 3.853], [-5.036, 1.452, 4.367], [-1.259, 3.635, 4.364], [-3.778, 3.636, 4.365], [-2.515, 1.452, 4.366], [-0.0, 1.456, 4.362], [-6.294, 3.634, 4.365], [-1.26, 3.636, 5.904], [0.002, 1.455, 5.901], [-5.036, 1.455, 5.906], [-2.517, 1.455, 5.905], [-3.775, 3.633, 5.905], [-6.292, 3.635, 5.904], [-1.257, 2.181, 6.414], [-7.552, 0.002, 6.416], [-3.777, 2.179, 6.418], [-2.519, 4.363, 6.418], [-5.034, 0.001, 6.417], [-6.295, 2.182, 6.417], [-1.261, 2.18, 7.953], [-7.55, -0.0, 7.955], [-6.295, 2.183, 7.956], [-2.518, 0.002, 7.956], [-5.036, 4.361, 7.956], [-3.774, 2.18, 7.957], [-1.258, 0.727, 8.473], [-7.556, 2.908, 8.468], [-2.515, 2.909, 8.472], [-3.778, 0.726, 8.474], [-6.293, 0.729, 8.474], [-5.034, 2.905, 8.473], [-7.555, 2.91, 10.003], [-1.258, 0.732, 10.013], [-3.771, 0.726, 10.012], [-2.52, 2.907, 10.011], [-6.289, 0.732, 10.012], [-5.039, 2.905, 10.014], [0.004, 1.466, 10.517], [-3.779, 3.626, 10.526], [-1.262, 3.635, 10.529], [-2.514, 1.456, 10.536], [-6.296, 3.637, 10.53], [-5.034, 1.451, 10.533], [-7.549, 1.504, 11.9], [-3.77, 3.586, 11.911], [-1.258, 3.646, 11.916], [-2.51, 1.436, 11.924], [-6.295, 3.648, 11.916], [-5.033, 1.435, 11.92], [-7.558, 0.087, 13.168], [-3.776, 0.657, 13.182], [-1.95, 2.616, 14.579], [-5.592, 2.622, 14.578], [-7.548, 2.619, 16.253], [-5.663, 0.443, 16.386], [-1.881, 0.441, 16.388], [-3.771, 2.627, 16.377], [-1.868, 2.626, 18.426], [-5.675, 2.627, 18.426], [-3.77, 0.474, 18.363], [-7.547, 0.457, 18.36], [-1.882, 0.444, 20.349], [-5.66, 0.444, 20.348], [-3.769, 2.623, 20.748], [-7.548, 2.624, 20.756], [-1.884, 2.622, 22.578], [-5.657, 2.622, 22.572], [-3.772, 0.442, 22.97], [-7.547, 0.443, 22.97], [-3.778, 2.625, 24.895], [-7.539, 2.626, 24.894], [-5.657, 0.475, 24.96], [-1.881, 0.452, 24.958]]}, "structure_relaxed_in_r2scan": {"lattice_angstrom": [[0.0, 4.361, 0.0], [-7.553, 0.0, 0.0], [3.147, 1.526, 43.463]], "species": ["Ga", "Ga", "Zr", "Zr", "Ga", "Ga", "Zr", "Zr", "O", "O", "O", "O", "O", "O", "C", "C", "C", "C", "C", "C", "C", "C", "C", "C", "C", "C", "C", "C", "C", "C", "C", "C", "C", "C", "C", "C", "C", "C", "C", "C", "C", "C", "C", "C", "C", "C", "C", "C", "C", "C", "C", "C", "C", "C", "C", "C", "C", "C", "C", "C", "C", "C", "C", "C", "C", "C", "C", "C", "C", "C", "C", "C", "C", "C", "C", "C", "C", "C", "C", "C", "C", "C", "C", "C", "C", "C", "C", "C", "C", "C", "C", "C", "C", "C", "C", "C", "C", "C", "C", "C", "C", "C", "C", "C", "C", "C", "C", "C", "C", "C", "C", "C", "C", "C", "C", "C", "C", "C", "C", "C", "C", "C", "C", "C", "C", "C", "C", "C", "C", "C", "C", "C", "C", "C", "C", "C", "C", "C", "C", "C", "C", "C", "C", "C", "C", "C", "O", "O", "O", "O", "O", "O", "Zr", "Zr", "Ga", "Ga", "Ga", "Zr", "Zr", "Ga", "Ga", "Ga", "Ga", "Ga", "Zr", "Zr", "Ga", "Ga", "Ga", "Ga", "Zr", "Zr", "Ga", "Ga", "Ga", "Ga"], "cartesian_positions_angstrom": [[-5.033, 1.081, -16.392], [-1.255, 1.077, -16.363], [-3.141, 3.26, -16.472], [-6.924, 3.26, -16.47], [-6.908, 1.079, -14.684], [-3.157, 1.081, -14.686], [-5.034, 2.951, -13.154], [-1.256, 3.586, -13.138], [-3.763, 2.177, -11.935], [-6.307, 2.175, -11.937], [-7.539, 0.005, -11.928], [-2.529, 4.365, -11.928], [-5.036, 0.046, -11.927], [-1.258, 2.131, -11.919], [-3.774, 2.182, -10.542], [-6.295, 2.18, -10.544], [-2.521, 0.001, -10.538], [-7.548, -0.001, -10.539], [-5.035, 0.01, -10.538], [-1.256, 2.168, -10.529], [-3.776, 0.73, -10.024], [-7.55, 2.903, -10.019], [-6.294, 0.73, -10.025], [-5.036, 2.91, -10.019], [-2.516, 2.904, -10.022], [-1.258, 0.722, -10.017], [-1.262, 0.726, -8.478], [0.0, 2.902, -8.476], [-3.774, 0.728, -8.48], [-5.034, 2.908, -8.478], [-6.293, 0.726, -8.481], [-2.516, 2.911, -8.479], [-2.518, 1.458, -7.965], [-7.553, 1.447, -7.963], [-6.294, 3.633, -7.965], [-1.256, 3.635, -7.964], [-5.034, 1.454, -7.966], [-3.776, 3.636, -7.963], [-2.517, 1.453, -6.424], [-7.554, 1.453, -6.422], [-6.291, 3.635, -6.424], [-1.259, 3.632, -6.423], [-5.034, 1.458, -6.424], [-3.777, 3.636, -6.422], [-3.774, 2.182, -5.909], [-7.552, -0.002, -5.91], [-1.259, 2.179, -5.906], [-2.516, -0.0, -5.908], [-6.295, 2.181, -5.909], [-5.035, 4.366, -5.909], [-3.776, 2.183, -4.368], [-7.552, 4.363, -4.369], [-1.256, 2.178, -4.365], [-5.033, -0.001, -4.367], [-2.522, 4.36, -4.367], [-6.297, 2.177, -4.367], [-3.778, 0.73, -3.853], [-5.038, 2.905, -3.855], [-1.261, 0.723, -3.855], [-2.515, 2.906, -3.854], [-6.292, 0.724, -3.853], [-7.552, 2.91, -3.854], [-3.777, 0.727, -2.313], [-5.036, 2.907, -2.313], [-1.259, 0.727, -2.313], [-2.518, 2.907, -2.313], [-6.294, 0.727, -2.313], [-7.553, 2.907, -2.313], [-2.518, 1.454, -1.799], [-3.777, 3.634, -1.799], [0.0, 1.454, -1.799], [-1.259, 3.634, -1.799], [-5.036, 1.454, -1.799], [-6.294, 3.634, -1.799], [-2.518, 1.454, -0.257], [-3.777, 3.634, -0.257], [0.0, 1.454, -0.257], [-1.259, 3.634, -0.257], [-5.036, 1.454, -0.257], [-6.294, 3.634, -0.257], [-1.259, 2.18, 0.257], [-2.518, 4.361, 0.257], [-6.294, 2.18, 0.257], [0.0, 4.361, 0.257], [-3.777, 2.18, 0.257], [-5.036, 4.361, 0.257], [-1.259, 2.18, 1.799], [-2.518, 4.361, 1.799], [-6.294, 2.18, 1.799], [0.0, 4.361, 1.799], [-3.777, 2.18, 1.799], [-5.036, 4.361, 1.799], [0.0, 2.907, 2.313], [-1.259, 0.727, 2.313], [-5.036, 2.907, 2.313], [-6.294, 0.727, 2.313], [-2.518, 2.907, 2.313], [-3.777, 0.727, 2.313], [0.002, 2.909, 3.855], [-1.26, 0.726, 3.854], [-5.034, 2.905, 3.853], [-6.296, 0.727, 3.854], [-2.52, 2.906, 3.854], [-3.778, 0.728, 3.855], [-5.037, 1.453, 4.371], [-1.261, 3.632, 4.366], [-3.777, 3.634, 4.368], [-2.518, 1.453, 4.37], [-0.002, 1.454, 4.368], [-6.29, 3.634, 4.368], [-1.259, 3.634, 5.908], [-0.001, 1.453, 5.909], [-5.038, 1.456, 5.913], [-2.517, 1.454, 5.912], [-3.776, 3.634, 5.909], [-6.293, 3.637, 5.909], [-1.258, 2.182, 6.426], [-7.554, -0.0, 6.425], [-3.777, 2.181, 6.425], [-2.518, 4.361, 6.426], [-5.033, 0.001, 6.425], [-6.297, 2.184, 6.425], [-1.261, 2.181, 7.967], [-7.55, 0.0, 7.966], [-6.295, 2.182, 7.966], [-2.518, 0.004, 7.967], [-5.038, 4.362, 7.967], [-3.776, 2.179, 7.967], [-1.256, 0.727, 8.481], [-7.555, 2.909, 8.479], [-2.518, 2.91, 8.48], [-3.779, 0.726, 8.483], [-6.295, 0.73, 8.484], [-5.036, 2.907, 8.482], [-7.556, 2.909, 10.019], [-1.262, 0.731, 10.024], [-3.776, 0.724, 10.023], [-2.516, 2.906, 10.024], [-6.293, 0.73, 10.026], [-5.036, 2.907, 10.026], [-0.001, 1.464, 10.534], [-3.775, 3.624, 10.541], [-1.263, 3.635, 10.543], [-2.517, 1.456, 10.546], [-6.294, 3.633, 10.541], [-5.037, 1.456, 10.545], [-7.556, 1.505, 11.923], [-3.774, 3.589, 11.929], [-1.272, 3.629, 11.933], [-2.503, 1.46, 11.939], [-6.286, 3.629, 11.931], [-5.048, 1.459, 11.938], [-7.553, 0.052, 13.142], [-3.774, 0.683, 13.158], [-1.932, 2.584, 14.678], [-5.618, 2.585, 14.678], [-7.551, 2.589, 16.322], [-5.671, 0.408, 16.465], [-1.878, 0.406, 16.464], [-3.774, 2.587, 16.418], [-1.877, 2.594, 18.546], [-5.672, 2.595, 18.545], [-3.774, 0.413, 18.46], [-7.551, 0.405, 18.461], [-1.887, 0.418, 20.448], [-5.662, 0.42, 20.447], [-3.774, 2.6, 20.792], [-7.551, 2.6, 20.795], [-1.886, 2.602, 22.659], [-5.661, 2.601, 22.658], [-3.773, 0.422, 23.006], [-7.551, 0.42, 23.009], [-3.776, 2.602, 24.908], [-7.548, 2.6, 24.909], [-5.662, 0.418, 24.994], [-1.886, 0.413, 24.995]]}}], "notes_on_the_results": {"notes": ["the search could add or remove atoms at the chemical potentials given, as if from a reservoir, and the interface energy includes what that gained; had the two crystals been their only source, with pure elements left over, the same cells would give −4.33 J/m², or less if those elements reacted in turn"]}, "run_times": ["structure search with the learned potential PET-MAD (176 atoms): 1,075 s on 16 vCPUs (AMD EPYC).", "r²SCAN relaxation in our DFT code (176 atoms): 328 s on 16 vCPUs (Intel Xeon).", "r²SCAN single point in our DFT code (176 atoms): 659 s on 16 vCPUs (Intel Xeon)."]}